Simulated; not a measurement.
{"formula": "LaS", "space_group": "Fm-3m", "property": "optical response and colour of a metal", "method": {"name": "r²SCAN+rVV10", "program": "dft", "known_error": "In our tests on 21 metals, its reflectance near 633 nm missed the measured one by 4 percentage points in the median, but by 19 to 28 in copper, TiN and AuAl₂, and in an earlier test by 38 in VN."}, "notes": ["The spectrum is that of independent particles, without local fields or spin–orbit coupling. The free electrons' damping isn't calculated, but taken as 0.1 eV. The transitions between bands are smeared by 0.1 eV, and their lifetimes, which would smooth peaks and dips, are left out.", "A reflectance is a flat surface's at normal incidence, and the colour is that of its mirror reflection in daylight. They and ε are means over polarisations. The film is free-standing and has that mean ε, and the sunlight is AM1.5G. The sphere is far smaller than the wavelength, and a value for a range is a mean over photon energy. The dip is the lowest clear local minimum from 390 to 750 nm, and its place is only rough.", "r²SCAN+rVV10 misplaces the f levels of La, so the transitions from or to them are unreliable.", "The lowest plasmon is taken as the first energy at which ε₁ rises through zero with an ε₂ under 2, or under 5 if that zero is sharp. The strongest peak of energy loss can lie far higher. Over 8 eV ε₁ often grazes zero, so the plasmon can be many eV wide, and another zero could have counted. Its energy hasn't been tested against measurement."], "values": {"unscreened_plasma_energy_of_free_electrons_eV": 5.89, "lowest_plasmon_eV": 11.83, "interband_onset_eV": null, "reflectance_percent": {"450 nm": 25, "550 nm": 28, "633 nm": 65, "650 nm": 68}, "permittivity_at_633_nm": {"ε1": -3.4, "ε2": 2.0}, "dip_in_reflectance": {"wavelength_nm": 510, "reflectance_percent": 16}, "interband_ε2": {"0.5 eV": 7.4, "0.75 eV": 4.9, "1 eV": 3.0, "1.25 eV": 2.0, "1.5 eV": 1.7, "2 eV": 1.5, "3 eV": 2.3, "5 eV": 3.4}, "plasmonic_quality_−ε1/ε2_at_633_nm": 1.7, "colour_CIELAB": {"L*": 65, "a*": 31, "b*": 17, "C*": 36}, "sunlight_absorbed_by_an_opaque_piece_percent": 36, "daylight_through_a_10_nm_film_percent": 79, "absorption_of_a_small_sphere_in_water_um2_per_um3": {"400 to 700 nm": 48, "700 to 1350 nm": 9.7}, "mean_interband_ε2_from_800_to_2500_nm": 3.5}, "structure": {"cell": {"a": 5.866}, "sites": [["La", "4a", 0, 0, 0], ["S", "4b", 0.5, 0.5, 0.5]], "relaxed_in": "r²SCAN+rVV10", "starting_structure": "a measured one from the Crystallography Open Database"}, "ground_state": {"method": "r²SCAN+rVV10", "program": "dft", "energy_above_hull_meV_per_atom": 0, "magnetic_order": "none"}, "notes_on_the_results": {"notes": ["The mean ε₁ first rises through zero at 2.33 eV, but with an ε₂ of 2.1 that is too damped to count as a plasmon. With such a loss a zero counts only if its width is under a fifth of its energy, and this one's is 0.56 eV. The lowest zero that is sharp, or has little loss, is the plasmon at 11.83 eV.", "Up to 8 eV, the mean ε₂ of the transitions between bands has local peaks of 7.4 at 0.5 eV, 3.8 at 2.7 eV and 9.5 at 6.2 eV. It is already over 1 at 0.3 eV, the lowest energy that is looked at, so no onset is given. But it falls under 1 higher up. Counting only energies below 5 eV, it stays there longest from 3.52 eV, and that stretch ends at 3.78 eV. A clear window, in which it stays under 1 just above the plasmon, is looked for only where the plasmon lies under 5 eV.", "Between 0.5 and 5 eV, a small sphere of it in water absorbs with its most prominent peak at 1.97 eV, where its cross-section for each volume is 103 μm² per μm³ and ε is −3.3 + 2.0i. The sphere's plasmon needs ε₁ near −3.5 and a small ε₂."]}, "run_times": {"this_property": ["r²SCAN+rVV10 single point with independent-particle optics (2 atoms, 11×11×11 k-mesh, 27 empty bands): 14 s on 4 vCPUs (AMD EPYC)."]}}